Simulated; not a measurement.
{"material": "amorphous Er₀.₉Si₀.₁O₁.₁₃N₀.₂₈ on GaN", "family": "amorphous insulators on GaN and silicon carbide", "design": {"channel": "GaN", "host": "Er", "guest": "Si", "share": 0.1, "nitrogen": 0.2}, "what": "one periodic stack of amorphous Er₀.₉Si₀.₁O₁.₁₃N₀.₂₈ and GaN(0001), with two interfaces", "formula": "Er40Ga120H18N134O56Si4", "method": "Quenched from the melt with the learned potential PET-MAD, and partly relaxed in r²SCAN (our DFT code) with the channel's inner planes held. The barriers use this stack's line-up, HSE06 edges for the channel, and dielectric-dependent PBE0 edges for the vibrating glass. The channel is two mirrored halves, whose backs are capped with hydrogen and face each other across a gap.", "check_against_measurements": {"summary": "Barriers for holes were compared with 18 photoemission values from three groups, mostly of simple oxides on GaN. A change of insulator within one group's values was 0.63 eV off, against 1.03 eV for predicting no change, but among the metal oxides alone it was hardly better than predicting no change. Barriers for electrons failed the same check (1.6 eV off, no better than no change), and oxynitrides, the interface's own dipole and the other properties are unchecked.", "properties": {"barrier for holes": {"bar": "missed, with an error in a change of 0.63 eV, where 0.5 was allowed and predicting no change gives 1.03", "least_change_taken_as_resolved": "0.65 eV"}}, "failed": {"barrier for electrons": "an error in a change of 1.63 eV, against a bar of 0.50 and 1.60 for predicting no change"}}, "known_limit": "Against 12 measured cases on GaN and SiC, ten of this method's conduction edges were within about 0.8 eV, as often high as low. MgO's was about 3 eV too low, and that of an oxide of Al and Ti 1.5 eV too high. So a change in the barrier for electrons between insulators was no better than predicting none. Where our DFT code holds a lanthanide's 4f shell in the core, it uses pslibrary's PAW files with an added f projector. That projector was set by agreement with VASP, so a repeat in VASP isn't wholly independent.", "caveats": ["The learned potential treated Er as Y. DFT has Er with its 4f shell in the core, so the edges leave out any 4f levels.", "By our own rule, a cell is partly crystallised if its cations' strongest Bragg peak is over half a perfect crystal's. Glassy ones have 0.15 to 0.4 of it, and some lie between.", "The hybrid's gaps of these glasses can miss those of real films by about 2 eV either way. Silica's is 9.9 eV against a measured 8.9 (Afanas'ev and Stesmans, 2000), and MgO's barriers on GaN are 2.3 eV for holes and 0.1 for electrons, against a measured 1.2 and 2.8 (Supardan and colleagues, 2019)."], "quench_ps": 13.8, "partly_crystallised": false, "strongest_bragg_peak_of_the_cations": 0.263, "barriers_ev": {"electrons": 1.421, "holes": -0.39}, "r2scan_gap_at_one_k_point_ev": 1.045, "largest_force_left_ev_angstrom": 0.874, "structure_from_learned_potential": {"lattice_angstrom": [[9.567, 5.524, 0.0], [-9.567, 5.524, 0.0], [0.0, 0.0, 47.716]], "sites_fractional": [["Ga", 0.9977, 0.5021, 0.589], ["Ga", 0.1627, 0.8311, 0.5906], ["Ga", 0.9948, 0.9962, 0.5934], ["Ga", 0.1687, 0.3301, 0.5805], ["Ga", 0.3336, 0.6637, 0.5887], ["Ga", 0.3346, 0.1667, 0.5928], ["Ga", 0.5065, 0.4944, 0.5894], ["Ga", 0.6665, 0.8325, 0.587], ["Ga", 0.4998, 0.9994, 0.5878], ["Ga", 0.6601, 0.3259, 0.5843], ["Ga", 0.8265, 0.6615, 0.579], ["Ga", 0.8357, 0.1715, 0.5893], ["N", 0.1662, 0.6664, 0.5755], ["N", 0.329, 0.9982, 0.5763], ["N", 0.1623, 0.1584, 0.5764], ["N", 0.3378, 0.4981, 0.575], ["N", 0.4977, 0.8295, 0.5743], ["N", 0.4937, 0.3271, 0.5729], ["N", 0.6624, 0.6651, 0.5726], ["N", 0.8366, 0.0028, 0.5759], ["N", 0.6682, 0.1625, 0.5734], ["N", 0.831, 0.4961, 0.5733], ["N", 0.9961, 0.832, 0.5759], ["N", 0.003, 0.3368, 0.5747], ["Ga", 0.1671, 0.6674, 0.5344], ["Ga", 0.3332, 0.0006, 0.5349], ["Ga", 0.1668, 0.1628, 0.534], ["Ga", 0.336, 0.502, 0.5332], ["Ga", 0.4996, 0.8332, 0.5336], ["Ga", 0.4978, 0.3321, 0.5333], ["Ga", 0.6638, 0.6664, 0.532], ["Ga", 0.8348, 0.0009, 0.5346], ["Ga", 0.6666, 0.1648, 0.5331], ["Ga", 0.8333, 0.4977, 0.5321], ["Ga", 0.0023, 0.836, 0.5335], ["Ga", 0.9985, 0.3334, 0.533], ["N", 0.0, 0.5, 0.5202], ["N", 0.1667, 0.8333, 0.5202], ["N", 0.0, 0.0, 0.5202], ["N", 0.1667, 0.3333, 0.5202], ["N", 0.3333, 0.6667, 0.5202], ["N", 0.3333, 0.1667, 0.5202], ["N", 0.5, 0.5, 0.5202], ["N", 0.6667, 0.8333, 0.5202], ["N", 0.5, 0.0, 0.5202], ["N", 0.6667, 0.3333, 0.5202], ["N", 0.8333, 0.6667, 0.5202], ["N", 0.8333, 0.1667, 0.5202], ["Ga", 0.0, 0.5, 0.4792], ["Ga", 0.1667, 0.8333, 0.4792], ["Ga", 0.0, 0.0, 0.4792], ["Ga", 0.1667, 0.3333, 0.4792], ["Ga", 0.3333, 0.6667, 0.4792], ["Ga", 0.3333, 0.1667, 0.4792], ["Ga", 0.5, 0.5, 0.4792], ["Ga", 0.6667, 0.8333, 0.4792], ["Ga", 0.5, 0.0, 0.4792], ["Ga", 0.6667, 0.3333, 0.4792], ["Ga", 0.8333, 0.6667, 0.4792], ["Ga", 0.8333, 0.1667, 0.4792], ["N", 0.1667, 0.6667, 0.4657], ["N", 0.3333, 1.0, 0.4657], ["N", 0.1667, 0.1667, 0.4657], ["N", 0.3333, 0.5, 0.4657], ["N", 0.5, 0.8333, 0.4657], ["N", 0.5, 0.3333, 0.4657], ["N", 0.6667, 0.6667, 0.4657], ["N", 0.8333, 1.0, 0.4657], ["N", 0.6667, 0.1667, 0.4657], ["N", 0.8333, 0.5, 0.4657], ["N", 0.0, 0.8333, 0.4657], ["N", 1.0, 0.3333, 0.4657], ["Ga", 0.1667, 0.6667, 0.4247], ["Ga", 0.3333, 1.0, 0.4247], ["Ga", 0.1667, 0.1667, 0.4247], ["Ga", 0.3333, 0.5, 0.4247], ["Ga", 0.5, 0.8333, 0.4247], ["Ga", 0.5, 0.3333, 0.4247], ["Ga", 0.6667, 0.6667, 0.4247], ["Ga", 0.8333, 1.0, 0.4247], ["Ga", 0.6667, 0.1667, 0.4247], ["Ga", 0.8333, 0.5, 0.4247], ["Ga", 0.0, 0.8333, 0.4247], ["Ga", 1.0, 0.3333, 0.4247], ["N", 0.0, 0.5, 0.4113], ["N", 0.1667, 0.8333, 0.4113], ["N", 0.0, 0.0, 0.4113], ["N", 0.1667, 0.3333, 0.4113], ["N", 0.3333, 0.6667, 0.4113], ["N", 0.3333, 0.1667, 0.4113], ["N", 0.5, 0.5, 0.4113], ["N", 0.6667, 0.8333, 0.4113], ["N", 0.5, 0.0, 0.4113], ["N", 0.6667, 0.3333, 0.4113], ["N", 0.8333, 0.6667, 0.4113], ["N", 0.8333, 0.1667, 0.4113], ["Ga", 0.0, 0.5, 0.3703], ["Ga", 0.1667, 0.8333, 0.3703], ["Ga", 0.0, 0.0, 0.3703], ["Ga", 0.1667, 0.3333, 0.3703], ["Ga", 0.3333, 0.6667, 0.3703], ["Ga", 0.3333, 0.1667, 0.3703], ["Ga", 0.5, 0.5, 0.3703], ["Ga", 0.6667, 0.8333, 0.3703], ["Ga", 0.5, 0.0, 0.3703], ["Ga", 0.6667, 0.3333, 0.3703], ["Ga", 0.8333, 0.6667, 0.3703], ["Ga", 0.8333, 0.1667, 0.3703], ["N", 0.1667, 0.6667, 0.3569], ["N", 0.3333, 1.0, 0.3569], ["N", 0.1667, 0.1667, 0.3569], ["N", 0.3333, 0.5, 0.3569], ["N", 0.5, 0.8333, 0.3569], ["N", 0.5, 0.3333, 0.3569], ["N", 0.6667, 0.6667, 0.3569], ["N", 0.8333, 1.0, 0.3569], ["N", 0.6667, 0.1667, 0.3569], ["N", 0.8333, 0.5, 0.3569], ["N", 0.0, 0.8333, 0.3569], ["N", 1.0, 0.3333, 0.3569], ["H", 0.3333, 1.0, 0.3355], ["H", 0.1667, 0.1667, 0.3355], ["H", 0.3333, 0.5, 0.3355], ["H", 0.5, 0.8333, 0.3355], ["H", 0.6667, 0.6667, 0.3355], ["H", 0.6667, 0.1667, 0.3355], ["H", 0.8333, 0.5, 0.3355], ["H", 0.0, 0.8333, 0.3355], ["H", 1.0, 0.3333, 0.3355], ["Ga", 0.9942, 0.4936, 0.996], ["Ga", 0.1644, 0.8288, 0.0034], ["Ga", 0.0052, 0.997, 0.997], ["Ga", 0.1646, 0.3254, 0.9987], ["Ga", 0.3296, 0.6666, 0.0006], ["Ga", 0.349, 0.1675, 0.0015], ["Ga", 0.4946, 0.5057, 0.0023], ["Ga", 0.6689, 0.8388, 0.0054], ["Ga", 0.4982, 0.018, 0.9996], ["Ga", 0.6477, 0.3172, 0.001], ["Ga", 0.8288, 0.6621, 0.9988], ["Ga", 0.826, 0.158, 0.9949], ["N", 0.161, 0.6593, 0.0142], ["N", 0.3284, 0.9939, 0.0159], ["N", 0.1729, 0.1626, 0.0125], ["N", 0.325, 0.4994, 0.0139], ["N", 0.4987, 0.8401, 0.0108], ["N", 0.4993, 0.3431, 0.0156], ["N", 0.6668, 0.6704, 0.0141], ["N", 0.8399, 0.0013, 0.0128], ["N", 0.6701, 0.1659, 0.0146], ["N", 0.8239, 0.4906, 0.011], ["N", 0.9951, 0.8274, 0.0132], ["N", 0.9949, 0.3258, 0.0104], ["Ga", 0.1651, 0.6645, 0.0546], ["Ga", 0.3329, 0.9994, 0.0558], ["Ga", 0.1675, 0.1661, 0.0537], ["Ga", 0.3312, 0.4991, 0.0546], ["Ga", 0.4985, 0.8345, 0.0544], ["Ga", 0.5003, 0.3344, 0.0557], ["Ga", 0.6675, 0.6663, 0.0552], ["Ga", 0.8366, 0.0029, 0.0541], ["Ga", 0.6684, 0.1667, 0.0547], ["Ga", 0.8328, 0.4985, 0.0532], ["Ga", 0.9988, 0.8331, 0.0541], ["Ga", 0.9988, 0.3324, 0.0524], ["N", 0.0, 0.5, 0.0678], ["N", 0.1667, 0.8333, 0.0678], ["N", 0.0, 0.0, 0.0678], ["N", 0.1667, 0.3333, 0.0678], ["N", 0.3333, 0.6667, 0.0678], ["N", 0.3333, 0.1667, 0.0678], ["N", 0.5, 0.5, 0.0678], ["N", 0.6667, 0.8333, 0.0678], ["N", 0.5, 0.0, 0.0678], ["N", 0.6667, 0.3333, 0.0678], ["N", 0.8333, 0.6667, 0.0678], ["N", 0.8333, 0.1667, 0.0678], ["Ga", 0.0, 0.5, 0.1089], ["Ga", 0.1667, 0.8333, 0.1089], ["Ga", 0.0, 0.0, 0.1089], ["Ga", 0.1667, 0.3333, 0.1089], ["Ga", 0.3333, 0.6667, 0.1089], ["Ga", 0.3333, 0.1667, 0.1089], ["Ga", 0.5, 0.5, 0.1089], ["Ga", 0.6667, 0.8333, 0.1089], ["Ga", 0.5, 0.0, 0.1089], ["Ga", 0.6667, 0.3333, 0.1089], ["Ga", 0.8333, 0.6667, 0.1089], ["Ga", 0.8333, 0.1667, 0.1089], ["N", 0.1667, 0.6667, 0.1223], ["N", 0.3333, 1.0, 0.1223], ["N", 0.1667, 0.1667, 0.1223], ["N", 0.3333, 0.5, 0.1223], ["N", 0.5, 0.8333, 0.1223], ["N", 0.5, 0.3333, 0.1223], ["N", 0.6667, 0.6667, 0.1223], ["N", 0.8333, 1.0, 0.1223], ["N", 0.6667, 0.1667, 0.1223], ["N", 0.8333, 0.5, 0.1223], ["N", 0.0, 0.8333, 0.1223], ["N", 1.0, 0.3333, 0.1223], ["Ga", 0.1667, 0.6667, 0.1633], ["Ga", 0.3333, 1.0, 0.1633], ["Ga", 0.1667, 0.1667, 0.1633], ["Ga", 0.3333, 0.5, 0.1633], ["Ga", 0.5, 0.8333, 0.1633], ["Ga", 0.5, 0.3333, 0.1633], ["Ga", 0.6667, 0.6667, 0.1633], ["Ga", 0.8333, 1.0, 0.1633], ["Ga", 0.6667, 0.1667, 0.1633], ["Ga", 0.8333, 0.5, 0.1633], ["Ga", 0.0, 0.8333, 0.1633], ["Ga", 1.0, 0.3333, 0.1633], ["N", 0.0, 0.5, 0.1767], ["N", 0.1667, 0.8333, 0.1767], ["N", 0.0, 0.0, 0.1767], ["N", 0.1667, 0.3333, 0.1767], ["N", 0.3333, 0.6667, 0.1767], ["N", 0.3333, 0.1667, 0.1767], ["N", 0.5, 0.5, 0.1767], ["N", 0.6667, 0.8333, 0.1767], ["N", 0.5, 0.0, 0.1767], ["N", 0.6667, 0.3333, 0.1767], ["N", 0.8333, 0.6667, 0.1767], ["N", 0.8333, 0.1667, 0.1767], ["Ga", 0.0, 0.5, 0.2177], ["Ga", 0.1667, 0.8333, 0.2177], ["Ga", 0.0, 0.0, 0.2177], ["Ga", 0.1667, 0.3333, 0.2177], ["Ga", 0.3333, 0.6667, 0.2177], ["Ga", 0.3333, 0.1667, 0.2177], ["Ga", 0.5, 0.5, 0.2177], ["Ga", 0.6667, 0.8333, 0.2177], ["Ga", 0.5, 0.0, 0.2177], ["Ga", 0.6667, 0.3333, 0.2177], ["Ga", 0.8333, 0.6667, 0.2177], ["Ga", 0.8333, 0.1667, 0.2177], ["N", 0.1667, 0.6667, 0.2311], ["N", 0.3333, 1.0, 0.2311], ["N", 0.1667, 0.1667, 0.2311], ["N", 0.3333, 0.5, 0.2311], ["N", 0.5, 0.8333, 0.2311], ["N", 0.5, 0.3333, 0.2311], ["N", 0.6667, 0.6667, 0.2311], ["N", 0.8333, 1.0, 0.2311], ["N", 0.6667, 0.1667, 0.2311], ["N", 0.8333, 0.5, 0.2311], ["N", 0.0, 0.8333, 0.2311], ["N", 1.0, 0.3333, 0.2311], ["H", 0.3333, 1.0, 0.2525], ["H", 0.1667, 0.1667, 0.2525], ["H", 0.3333, 0.5, 0.2525], ["H", 0.5, 0.8333, 0.2525], ["H", 0.6667, 0.6667, 0.2525], ["H", 0.6667, 0.1667, 0.2525], ["H", 0.8333, 0.5, 0.2525], ["H", 0.0, 0.8333, 0.2525], ["H", 1.0, 0.3333, 0.2525], ["O", 0.6446, 0.2027, 0.7354], ["Er", 0.314, 0.486, 0.9362], ["Er", 0.6654, 0.1443, 0.8633], ["O", 0.5047, 0.9834, 0.6258], ["Er", 0.0047, 0.8079, 0.9364], ["O", 0.6518, 0.9517, 0.8519], ["O", 0.1662, 0.7115, 0.9174], ["Er", 0.2357, 0.5753, 0.7675], ["O", 0.6778, 0.8236, 0.6249], ["O", 0.0, 0.977, 0.6322], ["O", 0.9911, 0.5033, 0.7552], ["O", 0.46, 0.3367, 0.7241], ["Er", 0.9313, 0.6745, 0.7632], ["O", 0.7288, 0.3697, 0.9253], ["Er", 0.6276, 0.4869, 0.94], ["N", 0.1376, 0.1024, 0.8028], ["O", 0.2411, 0.5652, 0.7227], ["Er", 0.2629, 0.3311, 0.8097], ["Si", 0.2361, 0.5849, 0.828], ["O", 0.3276, 0.6421, 0.6275], ["O", 0.3197, 0.6828, 0.8554], ["O", 0.8977, 0.8671, 0.9048], ["Er", 0.0472, 0.5747, 0.708], ["Er", 0.7866, 0.6928, 0.8769], ["O", 0.868, 0.1545, 0.7671], ["N", 0.4605, 0.7446, 0.7606], ["Er", 0.1305, 0.4632, 0.6516], ["Er", 0.8879, 0.3385, 0.79], ["O", 0.8763, 0.5745, 0.6795], ["O", 0.4852, 0.3935, 0.7931], ["O", 0.6052, 0.5813, 0.8455], ["Er", 0.8948, 0.0423, 0.929], ["Si", 0.2419, 0.94, 0.7232], ["O", 0.3934, 0.3413, 0.9192], ["O", 0.6826, 0.8255, 0.7989], ["N", 0.5559, 0.4978, 0.6271], ["Er", 0.1081, 0.1226, 0.7526], ["O", 0.9387, 0.908, 0.7591], ["O", 0.1868, 0.8245, 0.9645], ["O", 0.3671, 0.9123, 0.7109], ["O", 0.1348, 0.8128, 0.629], ["Er", 0.9503, 0.4671, 0.9111], ["O", 0.2068, 0.9803, 0.9068], ["O", 0.9747, 0.493, 0.6268], ["O", 0.9331, 0.8453, 0.8461], ["N", 0.7693, 0.105, 0.9575], ["O", 0.7669, 0.7491, 0.6777], ["Er", 0.5105, 0.2511, 0.7607], ["Er", 0.2453, 0.9818, 0.8009], ["O", 0.6929, 0.1476, 0.6807], ["Er", 0.3218, 0.8311, 0.6513], ["N", 0.0224, 0.5338, 0.9573], ["Er", 0.1108, 0.0175, 0.8705], ["Er", 0.2331, 0.149, 0.9371], ["Si", 0.5195, 0.3336, 0.6391], ["O", 0.8616, 0.5317, 0.8064], ["O", 0.4919, 0.5322, 0.9647], ["Er", 0.6867, 0.0035, 0.6481], ["Er", 0.0825, 0.313, 0.8726], ["O", 0.5796, 0.2949, 0.8607], ["Er", 0.7942, 0.3529, 0.6565], ["Er", 0.2986, 0.4025, 0.7126], ["N", 0.1011, 0.4158, 0.8272], ["Er", 0.4513, 0.7654, 0.7143], ["N", 0.4863, 0.1707, 0.9718], ["Er", 0.8348, 0.874, 0.7184], ["Er", 0.5675, 0.6263, 0.7736], ["O", 0.0964, 0.788, 0.7276], ["Er", 0.5091, 0.156, 0.6985], ["Er", 0.5261, 0.6552, 0.6518], ["O", 0.1943, 0.6805, 0.808], ["O", 0.5173, 0.0304, 0.8981], ["Er", 0.9181, 0.9248, 0.8042], ["O", 0.8466, 0.1952, 0.6274], ["N", 0.3507, 0.2011, 0.6317], ["O", 0.8158, 0.66, 0.9599], ["O", 0.2293, 0.3648, 0.7621], ["N", 0.6526, 0.2169, 0.8004], ["O", 0.6384, 0.3055, 0.6218], ["Er", 0.6415, 0.9797, 0.7703], ["O", 0.2385, 0.0282, 0.6946], ["O", 0.5092, 0.8316, 0.6703], ["Er", 0.656, 0.5277, 0.7017], ["O", 0.2207, 0.9103, 0.8489], ["O", 0.0825, 0.1536, 0.9025], ["N", 0.7299, 0.6302, 0.7444], ["O", 0.0399, 0.8124, 0.7981], ["Er", 0.9118, 0.7367, 0.6488], ["Er", 0.0246, 0.6883, 0.8349], ["N", 0.0233, 0.9941, 0.9578], ["N", 0.0033, 0.1018, 0.71], ["O", 0.1913, 0.6481, 0.6743], ["O", 0.6053, 0.5812, 0.9033], ["O", 0.2593, 0.2737, 0.856], ["N", 0.5844, 0.341, 0.6717], ["O", 0.3659, 0.5782, 0.8104], ["O", 0.9252, 0.6049, 0.8778], ["O", 0.4868, 0.5864, 0.6971], ["O", 0.6873, 0.9474, 0.7264], ["Er", 0.31, 0.8662, 0.8865], ["O", 0.3141, 0.6705, 0.9601], ["Er", 0.6472, 0.3998, 0.8209], ["Er", 0.5467, 0.7476, 0.8377], ["Er", 0.1607, 0.1248, 0.6632], ["O", 0.9658, 0.3718, 0.687], ["O", 0.189, 0.3089, 0.9607], ["Si", 0.1744, 0.6798, 0.9508], ["Er", 0.4673, 0.3919, 0.8762], ["Er", 0.8444, 0.1834, 0.7168], ["N", 0.2922, 0.0442, 0.753], ["Er", 0.6207, 0.1544, 0.9365], ["O", 0.226, 0.346, 0.6691], ["O", 0.866, 0.256, 0.8854], ["O", 0.157, 0.4612, 0.9039]]}, "structure_after_r2scan": {"lattice_angstrom": [[9.567, 5.524, 0.0], [-9.567, 5.524, 0.0], [0.0, 0.0, 47.716]], "sites_fractional": [["Ga", 0.0031, 0.5021, 0.5901], ["Ga", 0.1634, 0.8323, 0.5907], ["Ga", 0.0, 0.0008, 0.5941], ["Ga", 0.1704, 0.3322, 0.5813], ["Ga", 0.3364, 0.6667, 0.5891], ["Ga", 0.3398, 0.1722, 0.5936], ["Ga", 0.5098, 0.4979, 0.5911], ["Ga", 0.6706, 0.8369, 0.5877], ["Ga", 0.5022, 0.0025, 0.5877], ["Ga", 0.6642, 0.3292, 0.5862], ["Ga", 0.8279, 0.6626, 0.5808], ["Ga", 0.8372, 0.1734, 0.5895], ["N", 0.1689, 0.668, 0.5757], ["N", 0.3308, 0.0008, 0.5766], ["N", 0.1666, 0.1618, 0.5767], ["N", 0.3401, 0.5004, 0.5758], ["N", 0.5009, 0.8326, 0.5745], ["N", 0.4995, 0.3321, 0.5739], ["N", 0.6646, 0.6679, 0.5734], ["N", 0.8404, 0.0057, 0.5761], ["N", 0.6697, 0.1664, 0.5737], ["N", 0.8358, 0.4987, 0.5744], ["N", 0.9974, 0.8342, 0.5761], ["N", 0.0047, 0.3375, 0.5745], ["Ga", 0.1672, 0.6673, 0.5346], ["Ga", 0.3332, 0.001, 0.5352], ["Ga", 0.167, 0.1632, 0.5344], ["Ga", 0.3364, 0.5021, 0.5337], ["Ga", 0.5, 0.8336, 0.5339], ["Ga", 0.4987, 0.3326, 0.534], ["Ga", 0.6642, 0.6667, 0.5328], ["Ga", 0.8353, 0.0014, 0.5349], ["Ga", 0.6668, 0.1659, 0.5335], ["Ga", 0.8336, 0.4981, 0.533], ["Ga", 0.0018, 0.8359, 0.5339], ["Ga", 0.9988, 0.3336, 0.5333], ["N", 0.0, 0.5, 0.5202], ["N", 0.1667, 0.8333, 0.5202], ["N", 0.0, 0.0, 0.5202], ["N", 0.1667, 0.3333, 0.5202], ["N", 0.3333, 0.6667, 0.5202], ["N", 0.3333, 0.1667, 0.5202], ["N", 0.5, 0.5, 0.5202], ["N", 0.6667, 0.8333, 0.5202], ["N", 0.5, 0.0, 0.5202], ["N", 0.6667, 0.3333, 0.5202], ["N", 0.8333, 0.6667, 0.5202], ["N", 0.8333, 0.1667, 0.5202], ["Ga", 0.0, 0.5, 0.4792], ["Ga", 0.1667, 0.8333, 0.4792], ["Ga", 0.0, 0.0, 0.4792], ["Ga", 0.1667, 0.3333, 0.4792], ["Ga", 0.3333, 0.6667, 0.4792], ["Ga", 0.3333, 0.1667, 0.4792], ["Ga", 0.5, 0.5, 0.4792], ["Ga", 0.6667, 0.8333, 0.4792], ["Ga", 0.5, 0.0, 0.4792], ["Ga", 0.6667, 0.3333, 0.4792], ["Ga", 0.8333, 0.6667, 0.4792], ["Ga", 0.8333, 0.1667, 0.4792], ["N", 0.1667, 0.6667, 0.4657], ["N", 0.3333, 1.0, 0.4657], ["N", 0.1667, 0.1667, 0.4657], ["N", 0.3333, 0.5, 0.4657], ["N", 0.5, 0.8333, 0.4657], ["N", 0.5, 0.3333, 0.4657], ["N", 0.6667, 0.6667, 0.4657], ["N", 0.8333, 1.0, 0.4657], ["N", 0.6667, 0.1667, 0.4657], ["N", 0.8333, 0.5, 0.4657], ["N", 0.0, 0.8333, 0.4657], ["N", 1.0, 0.3333, 0.4657], ["Ga", 0.1667, 0.6667, 0.4247], ["Ga", 0.3333, 1.0, 0.4247], ["Ga", 0.1667, 0.1667, 0.4247], ["Ga", 0.3333, 0.5, 0.4247], ["Ga", 0.5, 0.8333, 0.4247], ["Ga", 0.5, 0.3333, 0.4247], ["Ga", 0.6667, 0.6667, 0.4247], ["Ga", 0.8333, 1.0, 0.4247], ["Ga", 0.6667, 0.1667, 0.4247], ["Ga", 0.8333, 0.5, 0.4247], ["Ga", 0.0, 0.8333, 0.4247], ["Ga", 1.0, 0.3333, 0.4247], ["N", 0.0, 0.5, 0.4113], ["N", 0.1667, 0.8333, 0.4113], ["N", 0.0, 0.0, 0.4113], ["N", 0.1667, 0.3333, 0.4113], ["N", 0.3333, 0.6667, 0.4113], ["N", 0.3333, 0.1667, 0.4113], ["N", 0.5, 0.5, 0.4113], ["N", 0.6667, 0.8333, 0.4113], ["N", 0.5, 0.0, 0.4113], ["N", 0.6667, 0.3333, 0.4113], ["N", 0.8333, 0.6667, 0.4113], ["N", 0.8333, 0.1667, 0.4113], ["Ga", 0.0, 0.5, 0.3703], ["Ga", 0.1667, 0.8333, 0.3703], ["Ga", 0.0, 0.0, 0.3703], ["Ga", 0.1667, 0.3333, 0.3703], ["Ga", 0.3333, 0.6667, 0.3703], ["Ga", 0.3333, 0.1667, 0.3703], ["Ga", 0.5, 0.5, 0.3703], ["Ga", 0.6667, 0.8333, 0.3703], ["Ga", 0.5, 0.0, 0.3703], ["Ga", 0.6667, 0.3333, 0.3703], ["Ga", 0.8333, 0.6667, 0.3703], ["Ga", 0.8333, 0.1667, 0.3703], ["N", 0.1667, 0.6667, 0.3569], ["N", 0.3333, 1.0, 0.3569], ["N", 0.1667, 0.1667, 0.3569], ["N", 0.3333, 0.5, 0.3569], ["N", 0.5, 0.8333, 0.3569], ["N", 0.5, 0.3333, 0.3569], ["N", 0.6667, 0.6667, 0.3569], ["N", 0.8333, 1.0, 0.3569], ["N", 0.6667, 0.1667, 0.3569], ["N", 0.8333, 0.5, 0.3569], ["N", 0.0, 0.8333, 0.3569], ["N", 1.0, 0.3333, 0.3569], ["H", 0.3333, 1.0, 0.3355], ["H", 0.1667, 0.1667, 0.3355], ["H", 0.3333, 0.5, 0.3355], ["H", 0.5, 0.8333, 0.3355], ["H", 0.6667, 0.6667, 0.3355], ["H", 0.6667, 0.1667, 0.3355], ["H", 0.8333, 0.5, 0.3355], ["H", 0.0, 0.8333, 0.3355], ["H", 1.0, 0.3333, 0.3355], ["Ga", 0.997, 0.4956, 0.9949], ["Ga", 0.1674, 0.8299, 0.0027], ["Ga", 0.0089, 0.9987, 0.9968], ["Ga", 0.167, 0.3258, 0.9985], ["Ga", 0.331, 0.6672, 0.0003], ["Ga", 0.3524, 0.1684, 0.0005], ["Ga", 0.4975, 0.5069, 0.0017], ["Ga", 0.6708, 0.84, 0.0047], ["Ga", 0.5022, 0.0192, 0.9989], ["Ga", 0.6506, 0.317, 0.0006], ["Ga", 0.8316, 0.6632, 0.9985], ["Ga", 0.827, 0.1575, 0.9946], ["N", 0.1631, 0.6604, 0.0139], ["N", 0.3314, 0.9955, 0.0153], ["N", 0.1762, 0.164, 0.0124], ["N", 0.3277, 0.5004, 0.0136], ["N", 0.5001, 0.8401, 0.0109], ["N", 0.5015, 0.3433, 0.0152], ["N", 0.6692, 0.6716, 0.0138], ["N", 0.8424, 0.0019, 0.0126], ["N", 0.6726, 0.166, 0.0148], ["N", 0.8265, 0.4912, 0.0108], ["N", 0.9982, 0.8285, 0.0129], ["N", 0.9976, 0.3275, 0.0101], ["Ga", 0.1651, 0.6646, 0.0543], ["Ga", 0.3331, 0.9995, 0.0553], ["Ga", 0.1681, 0.1663, 0.0535], ["Ga", 0.3313, 0.4992, 0.0543], ["Ga", 0.4987, 0.8347, 0.0541], ["Ga", 0.5003, 0.3345, 0.0553], ["Ga", 0.6678, 0.6666, 0.0548], ["Ga", 0.8369, 0.003, 0.0539], ["Ga", 0.6685, 0.1667, 0.0547], ["Ga", 0.833, 0.4983, 0.0528], ["Ga", 0.9991, 0.8332, 0.0538], ["Ga", 0.9989, 0.3326, 0.0521], ["N", 0.0, 0.5, 0.0678], ["N", 0.1667, 0.8333, 0.0678], ["N", 0.0, 0.0, 0.0678], ["N", 0.1667, 0.3333, 0.0678], ["N", 0.3333, 0.6667, 0.0678], ["N", 0.3333, 0.1667, 0.0678], ["N", 0.5, 0.5, 0.0678], ["N", 0.6667, 0.8333, 0.0678], ["N", 0.5, 0.0, 0.0678], ["N", 0.6667, 0.3333, 0.0678], ["N", 0.8333, 0.6667, 0.0678], ["N", 0.8333, 0.1667, 0.0678], ["Ga", 0.0, 0.5, 0.1089], ["Ga", 0.1667, 0.8333, 0.1089], ["Ga", 0.0, 0.0, 0.1089], ["Ga", 0.1667, 0.3333, 0.1089], ["Ga", 0.3333, 0.6667, 0.1089], ["Ga", 0.3333, 0.1667, 0.1089], ["Ga", 0.5, 0.5, 0.1089], ["Ga", 0.6667, 0.8333, 0.1089], ["Ga", 0.5, 0.0, 0.1089], ["Ga", 0.6667, 0.3333, 0.1089], ["Ga", 0.8333, 0.6667, 0.1089], ["Ga", 0.8333, 0.1667, 0.1089], ["N", 0.1667, 0.6667, 0.1223], ["N", 0.3333, 1.0, 0.1223], ["N", 0.1667, 0.1667, 0.1223], ["N", 0.3333, 0.5, 0.1223], ["N", 0.5, 0.8333, 0.1223], ["N", 0.5, 0.3333, 0.1223], ["N", 0.6667, 0.6667, 0.1223], ["N", 0.8333, 1.0, 0.1223], ["N", 0.6667, 0.1667, 0.1223], ["N", 0.8333, 0.5, 0.1223], ["N", 0.0, 0.8333, 0.1223], ["N", 1.0, 0.3333, 0.1223], ["Ga", 0.1667, 0.6667, 0.1633], ["Ga", 0.3333, 1.0, 0.1633], ["Ga", 0.1667, 0.1667, 0.1633], ["Ga", 0.3333, 0.5, 0.1633], ["Ga", 0.5, 0.8333, 0.1633], ["Ga", 0.5, 0.3333, 0.1633], ["Ga", 0.6667, 0.6667, 0.1633], ["Ga", 0.8333, 1.0, 0.1633], ["Ga", 0.6667, 0.1667, 0.1633], ["Ga", 0.8333, 0.5, 0.1633], ["Ga", 0.0, 0.8333, 0.1633], ["Ga", 1.0, 0.3333, 0.1633], ["N", 0.0, 0.5, 0.1767], ["N", 0.1667, 0.8333, 0.1767], ["N", 0.0, 0.0, 0.1767], ["N", 0.1667, 0.3333, 0.1767], ["N", 0.3333, 0.6667, 0.1767], ["N", 0.3333, 0.1667, 0.1767], ["N", 0.5, 0.5, 0.1767], ["N", 0.6667, 0.8333, 0.1767], ["N", 0.5, 0.0, 0.1767], ["N", 0.6667, 0.3333, 0.1767], ["N", 0.8333, 0.6667, 0.1767], ["N", 0.8333, 0.1667, 0.1767], ["Ga", 0.0, 0.5, 0.2177], ["Ga", 0.1667, 0.8333, 0.2177], ["Ga", 0.0, 0.0, 0.2177], ["Ga", 0.1667, 0.3333, 0.2177], ["Ga", 0.3333, 0.6667, 0.2177], ["Ga", 0.3333, 0.1667, 0.2177], ["Ga", 0.5, 0.5, 0.2177], ["Ga", 0.6667, 0.8333, 0.2177], ["Ga", 0.5, 0.0, 0.2177], ["Ga", 0.6667, 0.3333, 0.2177], ["Ga", 0.8333, 0.6667, 0.2177], ["Ga", 0.8333, 0.1667, 0.2177], ["N", 0.1667, 0.6667, 0.2311], ["N", 0.3333, 1.0, 0.2311], ["N", 0.1667, 0.1667, 0.2311], ["N", 0.3333, 0.5, 0.2311], ["N", 0.5, 0.8333, 0.2311], ["N", 0.5, 0.3333, 0.2311], ["N", 0.6667, 0.6667, 0.2311], ["N", 0.8333, 1.0, 0.2311], ["N", 0.6667, 0.1667, 0.2311], ["N", 0.8333, 0.5, 0.2311], ["N", 0.0, 0.8333, 0.2311], ["N", 1.0, 0.3333, 0.2311], ["H", 0.3333, 1.0, 0.2525], ["H", 0.1667, 0.1667, 0.2525], ["H", 0.3333, 0.5, 0.2525], ["H", 0.5, 0.8333, 0.2525], ["H", 0.6667, 0.6667, 0.2525], ["H", 0.6667, 0.1667, 0.2525], ["H", 0.8333, 0.5, 0.2525], ["H", 0.0, 0.8333, 0.2525], ["H", 1.0, 0.3333, 0.2525], ["O", 0.6675, 0.2745, 0.7359], ["Er", 0.3178, 0.4856, 0.9368], ["Er", 0.6731, 0.1556, 0.8632], ["O", 0.5108, 0.9934, 0.6257], ["Er", 0.0076, 0.8102, 0.9363], ["O", 0.6641, 0.9789, 0.8427], ["O", 0.1759, 0.7184, 0.9164], ["Er", 0.241, 0.586, 0.7693], ["O", 0.6869, 0.8385, 0.6257], ["O", 0.0152, 0.9888, 0.6332], ["O", 0.997, 0.5356, 0.7535], ["O", 0.475, 0.4111, 0.7332], ["Er", 0.9438, 0.6999, 0.7634], ["O", 0.7368, 0.3684, 0.9261], ["Er", 0.634, 0.4838, 0.9406], ["N", 0.144, 0.1181, 0.8053], ["O", 0.2371, 0.5726, 0.7244], ["Er", 0.2688, 0.3501, 0.8127], ["Si", 0.2564, 0.6047, 0.8305], ["O", 0.3362, 0.6555, 0.6283], ["O", 0.349, 0.7172, 0.8556], ["O", 0.8836, 0.8584, 0.9082], ["Er", 0.0528, 0.5948, 0.7086], ["Er", 0.7987, 0.7, 0.8772], ["O", 0.8581, 0.1746, 0.7621], ["N", 0.4687, 0.7442, 0.7587], ["Er", 0.1508, 0.4837, 0.6553], ["Er", 0.8335, 0.3427, 0.7768], ["O", 0.8895, 0.5891, 0.6776], ["O", 0.4897, 0.4166, 0.7947], ["O", 0.6128, 0.5961, 0.8477], ["Er", 0.898, 0.0378, 0.9297], ["Si", 0.2571, 0.9659, 0.7244], ["O", 0.3978, 0.3476, 0.919], ["O", 0.6939, 0.815, 0.7963], ["N", 0.5605, 0.5082, 0.6291], ["Er", 0.117, 0.1398, 0.7552], ["O", 0.9401, 0.9337, 0.7611], ["O", 0.1887, 0.8248, 0.9639], ["O", 0.3915, 0.9401, 0.7189], ["O", 0.1346, 0.8101, 0.6289], ["Er", 0.9544, 0.4708, 0.91], ["O", 0.2116, 0.9861, 0.9053], ["O", 0.9947, 0.4876, 0.628], ["O", 0.9458, 0.8595, 0.8475], ["N", 0.767, 0.0977, 0.9575], ["O", 0.7655, 0.755, 0.6779], ["Er", 0.5025, 0.2718, 0.7622], ["Er", 0.2552, 0.0043, 0.8019], ["O", 0.7154, 0.1623, 0.6818], ["Er", 0.3274, 0.8384, 0.6494], ["N", 0.0258, 0.5363, 0.9563], ["Er", 0.1336, 0.0378, 0.868], ["Er", 0.2314, 0.1526, 0.9344], ["Si", 0.5275, 0.3437, 0.6415], ["O", 0.8624, 0.5553, 0.8043], ["O", 0.4979, 0.5328, 0.9642], ["Er", 0.6878, 0.0137, 0.6484], ["Er", 0.0889, 0.3159, 0.8747], ["O", 0.5943, 0.3093, 0.8601], ["Er", 0.8106, 0.3684, 0.6579], ["Er", 0.2987, 0.4184, 0.7147], ["N", 0.1389, 0.435, 0.8344], ["Er", 0.4385, 0.7674, 0.7133], ["N", 0.4957, 0.173, 0.9714], ["Er", 0.8539, 0.8829, 0.7186], ["Er", 0.5662, 0.6132, 0.7684], ["O", 0.1071, 0.8143, 0.7267], ["Er", 0.5412, 0.1633, 0.7007], ["Er", 0.5392, 0.6733, 0.6531], ["O", 0.1952, 0.683, 0.8097], ["O", 0.5274, 0.0368, 0.8967], ["Er", 0.9281, 0.9349, 0.8064], ["O", 0.8411, 0.1972, 0.6272], ["N", 0.3602, 0.2115, 0.6321], ["O", 0.8209, 0.6607, 0.9598], ["O", 0.2269, 0.3783, 0.7649], ["N", 0.6296, 0.2462, 0.797], ["O", 0.6531, 0.3247, 0.6242], ["Er", 0.658, 0.9524, 0.7679], ["O", 0.2701, 0.0464, 0.6936], ["O", 0.5118, 0.8478, 0.6707], ["Er", 0.6539, 0.5402, 0.7028], ["O", 0.2325, 0.9252, 0.8478], ["O", 0.0825, 0.149, 0.9027], ["N", 0.7524, 0.6617, 0.7418], ["O", 0.0535, 0.8338, 0.7983], ["Er", 0.9156, 0.7537, 0.6498], ["Er", 0.0308, 0.6993, 0.8336], ["N", 0.0308, 0.9968, 0.9577], ["N", 0.028, 0.1173, 0.7107], ["O", 0.2161, 0.6736, 0.6776], ["O", 0.6276, 0.5739, 0.9038], ["O", 0.2707, 0.2754, 0.8578], ["N", 0.5849, 0.3453, 0.6749], ["O", 0.3811, 0.6009, 0.8105], ["O", 0.9367, 0.6151, 0.8768], ["O", 0.4822, 0.598, 0.6959], ["O", 0.7078, 0.9554, 0.7241], ["Er", 0.3165, 0.8763, 0.8856], ["O", 0.3163, 0.6696, 0.9599], ["Er", 0.6535, 0.4245, 0.8212], ["Er", 0.5636, 0.7617, 0.8349], ["Er", 0.1808, 0.1395, 0.6645], ["O", 0.9826, 0.3921, 0.6877], ["O", 0.1944, 0.3096, 0.9606], ["Si", 0.1783, 0.6816, 0.9497], ["Er", 0.4816, 0.4022, 0.8769], ["Er", 0.8732, 0.1897, 0.7153], ["N", 0.2898, 0.0722, 0.7534], ["Er", 0.6261, 0.1545, 0.9359], ["O", 0.2323, 0.3539, 0.6707], ["O", 0.8724, 0.265, 0.885], ["O", 0.1588, 0.4602, 0.906]]}, "definitions": "The barrier for holes is the channel's valence edge less the insulator's, and that for electrons is the insulator's conduction edge less the channel's. By our own rule, the glass's valence edge passes over one filled level for every 20 anions, which in oxides usually puts it 0.2 to 0.7 eV under the highest, and with nitrogen can put it further. Its conduction edge passes over up to as many empty levels that are spread over fewer than ten atoms.", "run_times": ["r²SCAN and HSE06 on the channel's crystal in our DFT code (4 atoms): 11 s on 16 vCPUs (Intel Xeon).", "melt, quench and vibrations of the glass with PET-MAD, 6 runs (101 atoms): 1,414 to 2,026 s each on 4 vCPUs (AMD EPYC).", "r²SCAN relaxation of the glass in our DFT code, 6 runs (101 atoms): 133 to 715 s each on 16 vCPUs (AMD EPYC, Intel Xeon).", "levels of the glass in our DFT code, once with HSE06 and twice with dielectric-dependent PBE0, 6 runs (101 atoms): 257 to 422 s each on 16 vCPUs (AMD EPYC, Intel Xeon).", "melt and quench of the insulator on the channel with PET-MAD, 10 runs (282 atoms): 724 to 2,826 s each on 16 vCPUs (AMD EPYC, Intel Xeon).", "r²SCAN relaxation of the stack in our DFT code, 10 runs (372 atoms): 563 to 1,812 s each on 16 vCPUs (AMD EPYC, Intel Xeon)."]}